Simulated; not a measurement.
{"formula": "Li2MnP4O12", "space_group": "Pnma", "property": "dielectric response", "method": {"name": "r²SCAN+U (U = 1.7 eV on Mn) finite displacements for the vibrations and the Born charges, by forces and Berry phases, and HSE06 perturbation theory for the electronic permittivity, at 0 K, in its magnetic order", "program": "dft", "known_error": "In our tests of this method on magnetic insulators in which HSE06 gave a value, most of them with a U, the electronic permittivity was typically 5% from the measured one (12 crystals, whose mean errors reached 10%), and the static one typically 7% (15, many measured at room temperature, whose mean errors reached 21%)."}, "notes": ["Perturbation theory here doesn't take r²SCAN with spin, so the electronic permittivity is HSE06's, on the same structure.", "The indices and the reflectance, at normal incidence, hold well below the gap and above the vibrations, and the polarisability is by Clausius and Mossotti's relation. A single permittivity is a mean over directions, and the single index and the reflectance follow from the mean electronic permittivity. The principal indices are listed lowest first, and the birefringence is their spread.", "Tensors have x along a and y in the plane of a and b, and a Born tensor is that of the atom at its site's listed position, with a row for each direction of the field. An element's sites are numbered in the structure's order.", "The listed frequencies are harmonic, at Γ and transverse, with each degenerate set given once, and a negative one is imaginary. Stability away from Γ wasn't calculated.", "The remaining notes are on the crystal's structure and ground state.", "In our tests on oxides of divalent Mn or Ni, the gap in r²SCAN with a U was mostly too narrow, by up to 1.8 eV.", "r²SCAN+U can choose the wrong magnetic order, or give one to a crystal that really has none."], "caution": "Some of these results are doubtful; see the notes after them.", "values": {"static_permittivity": null, "electronic_permittivity": 2.51, "ionic_permittivity": null, "refractive_index": 1.58, "principal_refractive_indices": [1.577, 1.584, 1.589], "birefringence": 0.012, "reflectance_below_the_gap": 0.051, "electronic_polarisability_Å3_per_formula_unit": 17.7, "static_permittivity_tensor": null, "electronic_permittivity_tensor": [[2.49, 0, 0], [0, 2.53, 0], [0, 0, 2.51]], "born_charges_e": [{"site": "Li", "mean": 1.19, "tensor": [[1.28, 0.03, 0.03], [0.02, 1.16, -0.03], [0.01, -0.05, 1.13]]}, {"site": "Mn", "mean": 2.52, "tensor": [[2.74, 0, -0.17], [0, 2.34, 0], [-0.02, 0, 2.48]]}, {"site": "P1", "mean": 3.68, "tensor": [[3.27, 0, -0.28], [0, 4.11, 0], [0.29, 0, 3.67]]}, {"site": "P2", "mean": 3.43, "tensor": [[3.02, 0, 0.2], [0, 3.56, 0], [-0.34, 0, 3.7]]}, {"site": "P3", "mean": 3.54, "tensor": [[3.19, -0.09, 0.32], [0.08, 3.97, 0.12], [-0.36, -0.28, 3.45]]}, {"site": "O1", "mean": -1.51, "tensor": [[-1.49, 0, 0.64], [0, -1.05, 0], [0.6, 0, -1.98]]}, {"site": "O2", "mean": -1.41, "tensor": [[-1.87, 0, 0.12], [0, -1.15, 0], [0.39, 0, -1.22]]}, {"site": "O3", "mean": -1.55, "tensor": [[-2.07, 0, -0.18], [0, -1.1, 0], [-0.4, 0, -1.48]]}, {"site": "O4", "mean": -1.46, "tensor": [[-1.42, 0, -0.45], [0, -1.16, 0], [-0.51, 0, -1.79]]}, {"site": "O5", "mean": -1.53, "tensor": [[-1.52, 0.25, -0.57], [0.26, -1.41, 0.24], [-0.53, 0.25, -1.67]]}, {"site": "O6", "mean": -1.51, "tensor": [[-2.01, 0.22, -0.12], [0.26, -1.41, 0.07], [-0.4, 0.17, -1.13]]}, {"site": "O7", "mean": -1.68, "tensor": [[-1.01, -0.01, 0.09], [0, -1.98, -1.21], [0.11, -0.96, -2.05]]}, {"site": "O8", "mean": -1.85, "tensor": [[-1.03, -0.1, -0.13], [-0.08, -3.1, -1.07], [-0.09, -0.96, -1.42]]}], "infrared_active_frequencies_cm-1": [-29, 53, 106, 115, 115, 124, 126, 137, 142, 145, 148, 149, 162, 175, 182, 185, 187, 193, 194, 210, 212, 224, 232, 240, 276, 282, 286, 305, 305, 319, 325, 339, 352, 353, 359, 372, 383, 387, 388, 393, 394, 396, 413, 414, 419, 435, 457, 458, 466, 481, 493, 505, 521, 538, 559, 562, 567, 580, 587, 599, 678, 686, 714, 748, 749, 790, 924, 1032, 1048, 1056, 1065, 1089, 1102, 1116, 1140, 1141, 1154, 1155, 1191, 1204, 1216, 1236, 1264, 1289, 1293, 1305], "permittivity_that_each_adds": null, "other_optical_frequencies_cm-1": [28, 41, 44, 46, 84, 84, 85, 86, 93, 97, 104, 108, 110, 115, 116, 117, 120, 129, 131, 140, 144, 147, 147, 152, 156, 159, 161, 161, 167, 176, 178, 184, 185, 187, 193, 197, 205, 205, 207, 208, 228, 249, 252, 261, 263, 270, 275, 283, 284, 300, 302, 303, 304, 315, 326, 332, 333, 341, 342, 349, 350, 352, 356, 365, 369, 374, 378, 380, 382, 385, 387, 387, 394, 397, 404, 413, 416, 418, 432, 459, 465, 469, 470, 471, 482, 493, 494, 498, 502, 510, 511, 525, 535, 559, 571, 572, 575, 576, 578, 582, 585, 693, 695, 708, 730, 732, 736, 739, 767, 778, 780, 923, 924, 924, 1033, 1034, 1035, 1038, 1062, 1062, 1067, 1096, 1107, 1112, 1113, 1116, 1148, 1149, 1172, 1174, 1204, 1211, 1227, 1235, 1237, 1263, 1280, 1280, 1349], "highest_polar_longitudinal_frequency_cm-1": 1344}, "structure": {"cell": {"a": 9.438, "b": 9.31, "c": 10.093}, "sites": [["Li", "8d", 0.0057, 0.1013, 0.1741], ["Mn", "4c", 0.0121, 0.25, 0.8044], ["P", "4c", 0.2272, 0.25, 0.5154], ["P", "4c", 0.3057, 0.25, 0.1059], ["P", "8d", 0.2081, 0.5367, 0.3877], ["O", "4c", 0.1446, 0.25, 0.6394], ["O", "4c", 0.1495, 0.25, 0.1253], ["O", "4c", 0.3855, 0.25, 0.52], ["O", "4c", 0.4012, 0.25, 0.2228], ["O", "8d", 0.1166, 0.5707, 0.2711], ["O", "8d", 0.135, 0.0587, 0.8781], ["O", "8d", 0.1477, 0.6162, 0.5161], ["O", "8d", 0.1722, 0.1241, 0.4217]], "relaxed_in": "r²SCAN+U (U = 1.7 eV on Mn)", "starting_structure": "a measured one from the Crystallography Open Database"}, "ground_state": {"method": "r²SCAN+U", "program": "dft", "energy_above_hull_meV_per_atom": 10, "magnetic_order": "antiferromagnetic"}, "notes_on_the_results": {"notes": ["The static permittivity is too unsure to count as a result. A polar vibration, at 29i cm⁻¹, is too near zero to tell whether the crystal would distort, since for such a vibration a real frequency under 34 cm⁻¹ can't be told from an imaginary one. From the electrons and the real vibrations alone, the static permittivity would be 6.00 along a, 8.74 along b and 6.95 along c, with a mean of 7.23. That leaves out a polar vibration that came out imaginary or at zero, so a real crystal's value may be far higher for a field along that vibration's dipole.", "The lowest optical vibration's kinetic energy is 73% O, 14% Li and 11% P, and the highest one's 55% O and 45% P.", "By site, the lowest vibration's kinetic energy is 35% O7, 14% Li and 12% O5.", "The structure's symmetry forbids piezoelectricity.", "For comparison, the crystal was relaxed again and calculated wholly in PBEsol, with a U of 3.9 eV on Mn. Its volume there is 1.0% larger. Its gap on the k-mesh is then 4.49 eV. That gives a mean electronic permittivity of 2.69 and no firm static one, with the lowest vibration at 27i cm⁻¹. That relaxation, and any run in PBEsol with phonons or Berry phases, count in this record's times, but not in its values."]}, "run_times": {"this_property": ["r²SCAN+U finite-difference Γ-point phonons with their ground state (76 atoms, 3×3×3 k-mesh, spin-polarised): 3.6 h on 16 vCPUs (Intel Xeon).", "r²SCAN+U single point with Berry-phase polarisation, 65 runs (76 atoms, 3×3×3 k-mesh, spin-polarised): 29 s to 3.0 min each on 16 vCPUs, summing to 90 min.", "HSE06 single point (76 atoms, 4 k-points, spin-polarised): 99 s on 16 vCPUs (Intel Xeon).", "HSE06 DFPT permittivity and Born charges with their ground state (76 atoms, 4 k-points, further k-points of its own for the field's response, spin-polarised): 15 min on 32 vCPUs (Intel Xeon).", "PBEsol+U single point, 2 runs (76 atoms, spin-polarised): 39 s (3×3×3 k-mesh) and 97 s (54 k-points) on 16 vCPUs (Intel Xeon).", "PBEsol+U relaxation (76 atoms, 3×3×3 k-mesh, spin-polarised, 11 steps): 2.2 min on 16 vCPUs (Intel Xeon).", "PBEsol+U single point with band energies, 2 runs (76 atoms, 54 k-points, spin-polarised): 1.7 min (bands at 4 k-points) and 3.0 min (bands at 47 k-points) on 16 vCPUs (Intel Xeon).", "PBEsol+U DFPT Γ-point phonons, permittivity and Born charges with their ground state (76 atoms, 3×3×3 k-mesh, further k-points of its own for the field's response, spin-polarised): 52 min on 16 vCPUs (Intel Xeon).", "Together these used 106 vCPU-hours."]}}